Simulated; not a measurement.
{"fragment": "CO2", "formula": "CO2", "face": "Ir(111)", "about": "Part of a network of reactions for the thermal atomic layer deposition of Ir on itself. The slab was cut from the crystal at rev-vdW-DF2's lattice (a = 3.859 Å), and is 11.1 Å thick, with its lowest 67% of atoms held. In rev-vdW-DF2's tests of this slab with Cl, CO and an adatom, a finer k-mesh than the energies' moved an energy of adsorption by up to 0.02 eV (1.0%), a wider cell (where the site was the same) by 0.05 eV (2.3%), and more held layers by 0.06 eV (2.9%), where the percentages are of those energies' mean size.", "method": "Plane-wave PAW DFT. rev-vdW-DF2 made the structures and vibrations, from starts that learned potentials proposed, and r²SCAN+rVV10, optB88-vdW and RPBE are single points on those structures. optB88-vdW is close kin to rev-vdW-DF2, so their agreement shows little, and RPBE has no dispersion, so it binds large fragments too weakly. A star marks what is adsorbed. Each fragment is alone in its cell on a clean face, where a film that grows is crowded and rough. Energies are electronic, with no zero-point energy unless they say so. The slab is Ir96, with its lowest 64 atoms held, in a cell of 1.03 nm² by 27.5 Å, with a dipole correction. Its k-mesh is 2×2 shifted for structures and 3×3 shifted for energies, which are extrapolated from a Gaussian smearing of 0.2 eV. Each energy had a search for lower electronic states. rev-vdW-DF2's also tested for a magnet, and the other methods have spin only where it found one. Free molecules and solids were relaxed in rev-vdW-DF2 too, in cells and meshes of their own, and each method has one cutoff for them and the slab. Atoms count as bonded within 1.22 times the sum of their covalent radii plus 0.1 Å, and hollows of different stacking aren't told apart. Wavenumbers are with the slab held still, so by the reduced mass the stretch of a bond to one of its atoms is too low, by up to about half where that atom is much the lighter.", "search": "The learned potential PET-MAD relaxed 48 starts, which were made by docking it at random sites. It then tried 32 changes to the lowest. Another learned potential relaxed 48 more starts. DFT relaxed 5 of the proposed structures.", "known_errors": ["Against 9 binding energies of H, O and small molecules on Ru, Rh and Ir, derived from measurements, the mean absolute error was 0.33 eV (29% of the mean size) in rev-vdW-DF2, 0.49 (43%) in r²SCAN+rVV10, 0.33 (29%) in optB88-vdW and 0.29 (25%) in RPBE. In rev-vdW-DF2, all of them were too strong. RPBE's error is mostly that of NH₃ and two alkanes, which it binds too weakly or not at all. In rev-vdW-DF2, 7 differences between them of over 0.2 eV (0.61 on average) were 25% off, and 100% had the right sign. So rev-vdW-DF2 missed our pass mark (0.2 eV and 25%, with differences under 50% off and 85% right in sign). Trends between faces are barely tested. No measured case had a halogen, a precursor or a large ligand, or was on Mo or a compound.", "A random 75 early fragments were searched again, about three times as hard and from another seed. In rev-vdW-DF2 that found a state over 0.1 eV lower (3% of a mean formation energy) in 6 of them, by at most 0.8 eV. The larger ones among them had had about 50 to 65 starts on PET-MAD, where later ones have 112."], "adsorption_energy_eV": {"reaction": "CO2(g) → CO2*", "rev-vdW-DF2": -0.17, "r²SCAN+rVV10": -0.26, "optB88-vdW": -0.22, "RPBE": 0.1, "range": "0.36 eV, 192% of their mean size (0.09 eV without RPBE)", "signs": "differ, but only by RPBE's"}, "formation_energy_eV": {"reaction": "2 H2O(g) + CH4(g) → CO2* + 4 H2(g)", "rev-vdW-DF2": 1.81, "r²SCAN+rVV10": 2.06, "optB88-vdW": 1.65, "RPBE": 2.12, "range": "0.47 eV, 25% of their mean size (0.41 eV without RPBE)", "signs": "agree"}, "desorption": {"about": "Whole, by detailed balance with an ideal gas, assuming that every collision sticks with no barrier, on 15 sites a nm². It may react sooner. The adsorbate's atoms vibrate harmonically on a rigid slab, with imaginary modes and those under 50 cm⁻¹ raised to that, which understates the entropy of what is loosely bound.", "°C": [200, 300, 400], "rev-vdW-DF2_zero_point_change_on_adsorbing_eV": 0.01, "free_energy_of_adsorption_at_10_Pa_eV": {"rev-vdW-DF2": [0.77, 0.96, 1.14], "r²SCAN+rVV10": [0.68, 0.87, 1.05], "optB88-vdW": [0.72, 0.91, 1.09]}, "log10_rate_constant_per_s": {"rev-vdW-DF2": [12.3, 12.5, 12.6], "r²SCAN+rVV10": [11.4, 11.7, 11.9], "optB88-vdW": [11.8, 12.0, 12.2], "range": [0.9, 0.8, 0.7]}, "unbound_at_this_structure_or_too_weakly_bound_for_a_rate_in": ["RPBE"]}, "in_rev-vdW-DF2": {"bonded": "no bond to the slab", "bonds_to_the_slab_Å": "none, and the nearest contact is 3.41 Å", "own_bonds_Å": {"O1–C2": 1.17, "C2–O3": 1.17}, "bader_charge_e": -0.04, "bader_charges_e": {"O1": -1.1, "C2": 2.16, "O3": -1.1}, "work_function_eV": {"clean": 5.75, "with_it": 5.67}, "largest_move_of_a_slab_atom_Å": 0.0, "wavenumbers_cm-1": "12 18 26 48 50 613 627 1315 2326", "poses_and_their_eV_above_it_on_the_structures_mesh": [["no bond to the slab", 0.0], ["C to 1 Ir; O to 1 Ir", 0.07], ["O to 2 Ir; C to 1 Ir", 0.25]], "structure_Å": "O1 0.00 0.00 3.41; C2 0.57 1.02 3.41; O3 1.15 2.04 3.41"}, "run_times": ["a search for a fragment's poses with the learned potential PET-MAD (99 atoms): 203 s on 16 vCPUs (AMD EPYC).", "relaxations with a learned potential, and not DFT (99 atoms): 6 s on one shared H100.", "rev-vdW-DF2 relaxation of a slab, 6 runs (96 to 99 atoms): 58 to 394 s each on 16 vCPUs (AMD EPYC).", "rev-vdW-DF2 single point on a slab, with a search for lower electronic states, 4 runs (96 to 99 atoms): 30 to 471 s each on 16 vCPUs (AMD EPYC).", "r²SCAN+rVV10 single point on a slab, with a search for lower electronic states, 2 runs (96 to 99 atoms): 206 to 246 s each on 16 vCPUs (AMD EPYC).", "optB88-vdW single point on a slab, with a search for lower electronic states, 2 runs (96 to 99 atoms): 52 to 62 s each on 16 vCPUs (AMD EPYC).", "RPBE single point on a slab, with a search for lower electronic states, 2 runs (96 to 99 atoms): 39 to 54 s each on 16 vCPUs (AMD EPYC).", "rev-vdW-DF2 force constants of an adsorbate by finite differences in the DFT code (99 atoms): 526 s on 16 vCPUs (AMD EPYC)."]}